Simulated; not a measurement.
{"formula": "Hf2Fe5GeB2", "space_group": "P4/mbm", "property": "orbital make-up of the electronic states", "method": {"name": "r²SCAN, with Löwdin's projections of the states", "program": "our DFT code", "known_error": "In our tests on 61 crystals, our DFT code and VASP agreed within 0.05 eV on a centre and 1 point on a share nine times in ten, but another choice of orbitals often changes a share by 10 to 60% of itself, and typically moves a centre by 0.1 eV, or by 0.3 for an early metal's d and 0.7 for a metal's p."}, "notes": ["Our DFT code projects the states on free atoms' orbitals, made orthogonal by Löwdin's method, and our own script averages over energy, so counts and shares are approximate.", "A shell's centre is the mean energy of the middle 80% of its filled states, over all its element's atoms, and its marks are the means around their 10% and 90% points. Its count includes its share of the bonds, so a formally empty shell has one too.", "Energies are from the Fermi level, and states are counted down to −12 eV, or −17 for Hf 5d, Ge 4s, Ge 4p and B 2p. A shell may have gaps between its marks, so its centre is a mean and needn't be a level. Weight in a distant band can pull a mark far out, and the centre too.", "Densities of states are of both spins, and are converged to about 5%, except beside narrow peaks and in dips. Those at the Fermi level are averaged over about 0.1 eV, so beside a steep edge they take in its tail.", "The rest of the states lies in shells that aren't named, such as most elements' outer s, or in no orbital, as between the atoms. Most metals' empty p shells aren't projected on, so their neighbours' counts and shares take in part of that weight.", "These states are calculated without spin–orbit coupling, which would split Hf 5d.", "The remaining notes are on the crystal's structure and ground state.", "r²SCAN puts the magnetic metals Cr, Fe and Co too low in energy beside many of their compounds, so one that has been made can seem unstable, most of all where that element is among its competing phases.", "r²SCAN can give a metal moments that are too large, or that the real one lacks, and can choose the wrong order."], "caution": "The crystal's structure or ground state is in some doubt; see the notes after the results.", "structure": {"cell": {"a": 8.689, "c": 3.084}, "sites": [["Hf", "4g", 0.1789, 0.6789, 0], ["Fe", "2c", 0, 0.5, 0.5], ["Fe", "8j", 0.0634, 0.2221, 0.5], ["Ge", "2a", 0, 0, 0], ["B", "4g", 0.381, 0.881, 0]], "relaxed_in": "r²SCAN", "starting_structure": "a calculated one from the Alexandria database"}, "values": {"filled_shells": {"Hf 5d": {"electrons_per_atom": 3.1, "centre_eV": -2.78, "lower_mark_eV": -6.8, "upper_mark_eV": -0.7}, "Fe 3d": {"electrons_per_atom": 6.9, "centre_eV": -2.11, "lower_mark_eV": -4.4, "upper_mark_eV": -0.5}, "Ge 4s": {"electrons_per_atom": 1.4, "centre_eV": -9.57, "lower_mark_eV": -11.4, "upper_mark_eV": -5.3}, "Ge 4p": {"electrons_per_atom": 3.1, "centre_eV": -4.01, "lower_mark_eV": -6.8, "upper_mark_eV": -1.5}, "B 2p": {"electrons_per_atom": 2.7, "centre_eV": -3.94, "lower_mark_eV": -6.3, "upper_mark_eV": -1.5}}, "states_at_the_fermi_level_per_eV_per_atom": 0.45, "mean_states_per_eV_per_atom_in_ranges_from_the_fermi_level": {"−1.5 to 0 eV": 1.07, "−0.3 to 0 eV": 0.68, "0 to 0.3 eV": 0.34, "0 to 1.5 eV": 0.5}, "shares_at_the_fermi_level_percent": {"Fe 3d": 75, "Hf 5d": 11, "B 2p": 4, "Ge 4p": 1, "the rest": 8}, "states_at_the_fermi_level_per_eV_per_atom_of_its_element": {"Hf 5d": 0.25, "Fe 3d": 0.67, "Ge 4s": 0.011, "Ge 4p": 0.058, "B 2p": 0.095}}, "ground_state": {"method": "r²SCAN", "program": "our DFT code", "energy_above_hull_meV_per_atom": 196, "magnetic_order": "ferrimagnetic", "kind_of_order_is_decided_in_this_method": false}, "notes_on_the_results": {"notes": ["Within 1.5 eV of the Fermi level the density of states, per eV and atom and averaged over about 0.1 eV, is highest (1.36) at −1.40 eV. Within 1.5 eV of the Fermi level it is lowest (0.33) at +0.15 eV.", "The remaining notes are on the crystal's structure and ground state.", "The magnetic order is undecided, since the lowest states are too close to rank with confidence.", "In its magnetic order, a distortion strains the crystal by up to 1.2% and shifts atoms by up to 0.09 Å, which is averaged out in the structure that is given."]}, "run_times": {"this_property": ["Our DFT code, r²SCAN single point with density of states (20 atoms, 192 k-points, 1,344-point k-mesh for the density of states, spin-polarised): 8.2 min on 16 vCPUs (Intel Xeon)."]}}